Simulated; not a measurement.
{"formula": "La4Sb2PN2", "space_group": "C2/m", "property": "Bader charges", "method": {"name": "r²SCAN+rVV10, with Bader's analysis of the density", "program": "our DFT code", "known_error": "In our tests on over 100 crystals, our DFT code's and VASP's mean charges of an element differed by 0.01 e in the median, and by about 0.3 e at most, in perchlorates, where our DFT code's match a calculation with all the electrons."}, "notes": ["Sites are numbered by element in the order of the structure's list, and are given only where an element's atoms differ by 0.05 e or more.", "A Bader charge is not an oxidation state: in a salt it's usually smaller, and in an alloy it also counts how the atoms share the space.", "Our own script averages the atoms' charges, and gives any maximum of the density on a bond between two like atoms of a non-metal or metalloid to those atoms.", "Electrons between the atoms, as in an electride, count as an atom's unless the density has a maximum there.", "The values leave out spin–orbit coupling."], "values": {"mean_charges_e": {"La": 1.73, "Sb": -0.95, "P": -1.71, "N": -1.65}, "charges_of_unlike_sites_e": {"La1": 1.78, "La2": 1.67}, "mean_basin_volumes_Å3": {"La": 24.7, "Sb": 48.8, "P": 34.2, "N": 16.6}}, "structure": {"cell": {"a": 15.939, "b": 4.214, "c": 8.933, "beta": 118.41}, "sites": [["La", "4i", 0.2214, 0, 0.1365], ["La", "4i", 0.4796, 0, 0.2081], ["Sb", "4i", 0.0974, 0, 0.5567], ["P", "2a", 0, 0, 0], ["N", "4i", 0.3236, 0, 0.016]], "relaxed_in": "r²SCAN+rVV10", "starting_structure": "a calculated one from the Alexandria database"}, "ground_state": {"method": "r²SCAN+rVV10", "program": "our DFT code", "energy_above_hull_meV_per_atom": 143, "magnetic_order": "none"}, "run_times": {"this_property": ["Our DFT code, r²SCAN+rVV10 single point with Bader charges (9 atoms, 384 k-points): 17 s on 16 vCPUs (AMD EPYC)."]}}